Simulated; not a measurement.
{"formula": "CdGaWO5", "space_group": "C2/c", "property": "refractive index and optical absorption", "method": {"name": "r²SCAN+U by independent particles, moved to HSE06's gap, without excitons, local fields, phonons or spin–orbit coupling", "program": "dft", "known_error": "We have no test on magnets, and in our tests on 54 other crystals with direct gaps over 1.2 eV, it missed the refractive index measured below the gap by 3% on average."}, "notes": ["In a magnet one shift for all transitions is crude, and those within an ion's own shell, which colour many such crystals, are missing. If p, d or f levels of W form a band edge, spin–orbit coupling mixes them, which can brighten a weak or forbidden transition, though not one that parity forbids, and can shrink the spread between polarisations.", "Spin–orbit coupling, which is left out, may change the gap and this spectrum.", "The onsets share the error of HSE06's gap. In our one test on a magnet of a 4d or 5d metal HSE06's gap was about 2 eV wider than the measured one, and in 44 magnetic insulators of 3d metals it missed by 0.7 eV on average.", "Coordinates of k are in the reciprocal axes of the conventional cell.", "The remaining notes are on the crystal's structure and ground state.", "The gap in r²SCAN+U may be too narrow, but a U on Mo or W can also open a gap in a crystal that is really a metal.", "The magnetic orders were compared without spin–orbit coupling, which is strong on W, and can change which is lowest.", "r²SCAN+U can choose the wrong magnetic order, or give one to a crystal that really has none.", "A U can give moments to a compound with one d electron that really has none, as it does the metal SrVO₃, and VO₂, whose ions really pair."], "caution": "Some of these results are doubtful; see the notes after them.", "structure": {"cell": {"a": 7.265, "b": 8.862, "c": 7.495, "beta": 117.92}, "sites": [["Cd", "4e", 0, 0.3172, 0.25], ["Ga", "4e", 0, 0.6705, 0.25], ["W", "4a", 0, 0, 0], ["O", "4e", 0, 0.0693, 0.25], ["O", "8f", 0.0419, 0.2222, 0.5647], ["O", "8f", 0.2043, 0.4751, 0.8763]], "relaxed_in": "r²SCAN+U (U = 3 eV on W)", "starting_structure": "a calculated one from the Alexandria database"}, "values": {"refractive_index_at_long_wavelengths": 2.18, "electronic_permittivity": 4.76, "refractive_index_at_589_nm": 2.31, "refractive_index_at_589_nm_by_polarisation": {"along b": 2.26, "at 50° from a": 2.31, "at 22° from c": 2.36}, "birefringence_at_long_wavelengths": 0.079, "birefringence_at_589_nm": 0.098, "abbe_number": null, "onset_of_direct_absorption_at_1_per_μm_eV": 1.71, "onset_above_band_gap_eV": 0.59, "onset_of_direct_absorption_at_10_per_μm_eV": 3.92, "direct_absorption_at_589_nm_per_μm": 3.9, "efficiency_of_an_ideal_solar_cell_0.5_μm_thick_by_direct_absorption_percent": 16.4}, "ground_state": {"method": "r²SCAN+U", "program": "dft", "energy_above_hull_meV_per_atom": 69, "magnetic_order": "ferromagnetic"}, "notes_on_the_results": {"notes": ["Every transition is moved down by 0.09 eV, which makes the least direct gap 1.65 eV, as in HSE06. The band gap in HSE06 is 1.12 eV, and without a phonon or the flip of a spin nothing is absorbed between the two.", "The transition across r²SCAN+U's least direct gap, at a point near k = (0.38, 0.38, 0.17), is weak: its Kane energy 2|p|²/m is 0.03 eV, as a mean over polarisations. The first transition at that point whose mean Kane energy is 1 eV or more lies 2.29 eV higher.", "Some polarisation reaches 1 per μm at 1.68 eV, and at 2.03 eV all of them do, a spread of 0.36 eV. The first polarisation lies along b and the last at 29° from c, 90° apart.", "Up to 9 eV, the mean ε₂, smoothed by 0.1 eV, has peaks of 1.2 at 2.3 eV and 5.7 at 4.9 eV.", "Light of 589 nm lies above the direct gap, so the index there is the real part of a complex one, which we haven't tested and which can change fast with the wavelength. The mean index doesn't rise from 656 nm to 486, where it is 2.30 and 2.19, so it has no Abbe number.", "Sunlight (AM1.5G) offers 43.7 mA/cm² above the band gap of 1.12 eV, of which a film 500 nm thick on a mirror, with no reflection at its front, absorbs 21.9 by direct transitions. With only the radiative loss of a perfect absorber with that gap, a film's efficiency would be 16.4%.", "HSE06 can hold up moments and open a false gap in a compound of a 4d or 5d metal that is really a metal, as many ruthenates and molybdates are.", "The remaining notes are on the crystal's structure and ground state.", "The lowest calculated mixture of competing phases rests on the fitted energy of W, with which that metal's compounds are usually off by 0.1 eV for each of its atoms, and seldom by over 0.3. Alloys and other metal-rich compounds of W are left out in r²SCAN+U, and one of them might lower the mixture."]}, "run_times": {"this_property": ["HSE06 single point with band energies, 2 runs (16 atoms, 45 k-points, bands at 9 k-points, spin-polarised): 86 s to 2.0 min each on 16 vCPUs (Intel Xeon).", "PBEsol+U single point, 2 runs (16 atoms, 18 k-points, spin-polarised): 16 to 19 s each on 4 vCPUs (Intel Xeon).", "PBEsol+U search for the lowest filling of the orbitals (16 atoms, 18 k-points, spin-polarised, light settings): 3.5 min on 4 vCPUs (Intel Xeon).", "r²SCAN+U single point with independent-particle optics (16 atoms, 384 k-points, 135 bands, k·p interpolation between the k-points, spin-polarised): 2.8 min on 16 vCPUs (Intel Xeon).", "r²SCAN+U single point with independent-particle optics (16 atoms, 384 k-points, 1 k-point for the optics, 33 empty bands, spin-polarised): 1.8 min on 16 vCPUs (Intel Xeon).", "Together these used 2.4 vCPU-hours."]}}